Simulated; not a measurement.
{"formula": "SrMgSn(PO4)2", "space_group": "P-1", "property": "lattice thermal conductivity", "of": {"temperature_K": 300}, "method": {"name": "the phonons' Boltzmann equation with three-phonon, four-phonon and isotope scattering, and wave-like tunnelling between branches, on forces from r²SCAN", "program": "The DFT code, phono3py 4.13 and FourPhonon 1.3, with our own scripts for the force constants", "known_error": "In our test of r²SCAN near 300 K on 7 crystals with such strongly damped phonons, it was typically a factor of 1.4 from the measured value, and mostly too low."}, "notes": ["The crystal is taken as perfectly ordered, and any mixing of its elements on one kind of site, as in a solid solution, would usually lower the conductivity, and greatly if their masses differ widely.", "The conductivity is a mean over directions, for the perfect lattice as it is at 0 K, whether or not that survives to this temperature.", "The force constants were fitted to the forces in 142 randomly displaced supercells, with Born charges found by perturbation theory with r²SCAN.", "The strongest bonds set the cubic forces' share, which says little of a loosely held atom.", "The carriers' medians are weighted by the heat that each mode carries, and that of the free path needn't be the product of the other two. These medians follow whichever modes still carry the heat, so more scattering can raise them.", "Branches are counted from the lowest at each wavevector.", "The phonons' mesh has 225 wavevectors, and a listed mode's share of the heat is that of all its equivalent wavevectors together. The modes nearest Γ also stand for the longer waves that the mesh misses, so their shares, and those of the lowest frequencies, depend on the mesh. The four-phonon rates are sampled at random, so the lifetime and share of a mode that is scattered mostly that way can be far off.", "Tunnelling between branches is in the conductivity, and is left out of the shares of the heat and of the medians.", "Wavevectors q are in the reciprocal axes of the conventional cell.", "The values leave out spin–orbit coupling.", "The remaining notes are on the crystal's structure and ground state.", "The gap in r²SCAN is typically 20 to 30% too narrow, by our tests."], "caution": "Some of these results are doubtful; see the notes after them.", "values": {"conductivity_W_per_m_K": 1.2, "conductivity_by_axis_W_per_m_K": {"a": 1.2, "b": 1.4, "c": 1.2}, "principal_conductivities_W_per_m_K": [1.0, 1.3, 1.5], "isotopically_pure_conductivity_W_per_m_K": 1.2, "conductivity_in_100_nm_grains_W_per_m_K": 1.1, "conductivity_by_axis_within_one_100_nm_grain_W_per_m_K": {"a": 1.1, "b": 1.2, "c": 0.98}, "frequency_below_which_heat_is_carried_in_100_nm_grains_cm-1": {"50%": 44, "90%": 185}, "percent_of_heat_by_the_lowest_three_branches_in_100_nm_grains": 64, "lattice_thermal_diffusivity_mm2_per_s": 0.63, "isochoric_heat_capacity_MJ_per_m3_K": 1.95, "heat_carriers": {"median_free_path_nm": 13, "median_speed_km_per_s": 2.2, "median_lifetime_ps": 5.1, "percent_of_heat_capacity_that_carries_half_the_heat": 0.59}, "frequency_below_which_heat_is_carried_cm-1": {"50%": 39, "90%": 164}, "percent_of_heat_by_frequency_cm-1": {"0 to 50": 63, "50 to 100": 19, "100 to 150": 6, "150 to 200": 4, "200 to 250": 1, "250 to 300": 1, "300 to 350": 1, "over 350": 4}, "percent_of_heat_by_branch": {"1": 23, "2": 27, "3": 20, "4": 2, "5": 3, "6": 3, "7 to 78": 22}, "modes_that_carry_the_most_heat": [{"branch": 3, "at": "q = (0, 1/5, 0)", "equivalent_wavevectors": 2, "frequency_cm-1": 38, "speed_km_per_s": 4.2, "lifetime_ps": 11, "percent_of_heat": 4.2}, {"branch": 1, "at": "q = (1/9, 0, 0)", "equivalent_wavevectors": 2, "frequency_cm-1": 17, "speed_km_per_s": 2.6, "lifetime_ps": 33, "percent_of_heat": 4.2}, {"branch": 2, "at": "q = (0, 1/5, −1/5)", "equivalent_wavevectors": 2, "frequency_cm-1": 23, "speed_km_per_s": 2.4, "lifetime_ps": 29, "percent_of_heat": 3.5}, {"branch": 3, "at": "q = (1/9, 0, 0)", "equivalent_wavevectors": 2, "frequency_cm-1": 30, "speed_km_per_s": 4.9, "lifetime_ps": 7.2, "percent_of_heat": 3.1}, {"branch": 3, "at": "q = (0, 0, 1/5)", "equivalent_wavevectors": 2, "frequency_cm-1": 34, "speed_km_per_s": 4.2, "lifetime_ps": 8.9, "percent_of_heat": 3.0}, {"branch": 2, "at": "q = (1/9, 0, −1/5)", "equivalent_wavevectors": 2, "frequency_cm-1": 24, "speed_km_per_s": 2.5, "lifetime_ps": 22, "percent_of_heat": 2.7}, {"branch": 2, "at": "q = (0, 1/5, 0)", "equivalent_wavevectors": 2, "frequency_cm-1": 27, "speed_km_per_s": 3.0, "lifetime_ps": 13, "percent_of_heat": 2.6}, {"branch": 1, "at": "q = (0, 1/5, −1/5)", "equivalent_wavevectors": 2, "frequency_cm-1": 22, "speed_km_per_s": 2.3, "lifetime_ps": 22, "percent_of_heat": 2.5}], "heat_capacity_weighted_anharmonic_linewidth_percent_of_frequency": 4.1, "cubic_forces_at_classical_thermal_displacements_percent_of_harmonic": 14, "four_phonon_percent_of_heat_carrying_phonons_scattering": 19, "tunnelling_percent_of_conductivity": 29}, "structure": {"cell": {"a": 5.393, "b": 8.337, "c": 9.518, "alpha": 110.28, "beta": 106.14, "gamma": 92.78}, "sites": [["Sr", "2i", 0.1065, 0.2588, 0.5049], ["Mg", "2i", 0.3832, 0.6963, 0.8863], ["Sn", "2i", 0.0182, 0.8381, 0.1218], ["P", "2i", 0.1809, 0.5157, 0.2458], ["P", "2i", 0.4484, 0.9821, 0.7361], ["O", "2i", 0.0517, 0.6019, 0.8995], ["O", "2i", 0.1399, 0.7073, 0.2743], ["O", "2i", 0.1621, 0.4877, 0.3921], ["O", "2i", 0.2394, 0.0436, 0.6328], ["O", "2i", 0.312, 0.0631, 0.3198], ["O", "2i", 0.3126, 0.8277, 0.7532], ["O", "2i", 0.4417, 0.4887, 0.2128], ["O", "2i", 0.4144, 0.8671, 0.0988]], "relaxed_in": "r²SCAN", "starting_structure": "a calculated one from the Alexandria database"}, "ground_state": {"method": "r²SCAN", "program": "dft", "energy_above_hull_meV_per_atom": 46, "magnetic_order": "none"}, "notes_on_the_results": {"notes": ["The direction of the lowest principal value lies 30° from the normal to a and b.", "The conductivity would be 20% higher without four-phonon scattering, and 1% lower in the relaxation-time approximation.", "Our own correction for the longest sound waves, which phono3py's mesh samples poorly, gives 13% of the conductivity.", "The grains' walls are taken to scatter every phonon. The conductivity in grains includes 0.36 W/(m K) of tunnelling, which was calculated again with the walls' scattering added to the modes' widths. The values by axis within one grain include tunnelling.", "Tunnelling isn't calculated again for the mean values without four-phonon scattering and with one isotope of each element, but is held at 0.36 W/(m K).", "By the fitted force constants, the lowest optical mode at Γ is 57 cm⁻¹, with 58% of its kinetic energy on Sn, 21% on O and 15% on Sr; and the lowest mode of the waves that double the cell, at q = (0, 0, 1/2), is 34 cm⁻¹, with 31% of its kinetic energy on Sn, 30% on O, 18% on Sr and 15% on P. Under 40 cm⁻¹ the fit can be off by tens of cm⁻¹, and can hide a weak instability. A mode can be low because its atoms are heavy, so these shares needn't show which atom is held most loosely.", "At 300 K its phonons are strongly damped. Heat then also shifts their frequencies, which is left out, and can change the value by a third or more.", "A separate calculation of its harmonic spectrum, by frozen waves, found no imaginary mode at its own wavevectors.", "The remaining notes are on the crystal's structure and ground state.", "The crystal's relaxation moved far from the starting structure."]}, "run_times": {"this_property": ["Drawing of randomly displaced supercells: 4 s on 4 vCPUs (AMD EPYC).", "r²SCAN single point, 146 runs: from 9 s (78 atoms, 4 k-points) to 97 s (130 atoms, 6 k-points) on 16 vCPUs, summing to 64 min.", "r²SCAN DFPT permittivity and Born charges with their ground state (26 atoms, 36 k-points, further k-points of its own for the field's response): 40 s on 16 vCPUs (Intel Xeon).", "phono3py and FourPhonon, phonon Boltzmann transport with three-phonon scattering and randomly sampled four-phonon processes, after a fit of force constants to given forces (26 atoms, 225 three-phonon q-points): 22 min on 16 vCPUs (Intel Xeon).", "Together these used 23 vCPU-hours."]}}